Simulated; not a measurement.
{"material": "amorphous Nb₀.₆Be₀.₄O₁.₆₃N₀.₁₈ on GaN", "family": "amorphous insulators on GaN and silicon carbide", "design": {"channel": "GaN", "host": "Nb", "guest": "Be", "share": 0.4, "nitrogen": 0.1}, "what": "one periodic stack of amorphous Nb₀.₆Be₀.₄O₁.₆₃N₀.₁₈ and GaN(0001), with two interfaces", "formula": "Be16Ga120Nb24H18N128O73", "method": "Quenched from the melt with the learned potential PET-MAD, and partly relaxed in r²SCAN with the channel's inner planes held. The barriers use this stack's line-up, HSE06 edges for the channel, and dielectric-dependent PBE0 edges for the vibrating glass. The channel is two mirrored halves, whose backs are capped with hydrogen and face each other across a gap.", "check_against_measurements": {"summary": "Barriers for holes were compared with 18 photoemission values from three groups, mostly of simple oxides on GaN. A change of insulator within one group's values was 0.63 eV off, against 1.03 eV for predicting no change, but among the metal oxides alone it was hardly better than predicting no change. Barriers for electrons failed the same check (1.6 eV off, no better than no change), and oxynitrides, the interface's own dipole and the other properties are unchecked.", "properties": {"barrier for holes": {"bar": "missed, with an error in a change of 0.63 eV, where 0.5 was allowed and predicting no change gives 1.03", "least_change_taken_as_resolved": "0.65 eV"}}, "failed": {"barrier for electrons": "an error in a change of 1.63 eV, against a bar of 0.50 and 1.60 for predicting no change"}}, "known_limit": "Against 12 measured cases on GaN and SiC, ten of this method's conduction edges were within about 0.8 eV, as often high as low. MgO's was about 3 eV too low, and that of an oxide of Al and Ti 1.5 eV too high. So a change in the barrier for electrons between insulators was no better than predicting none.", "caveats": ["By our own rule, a cell is partly crystallised if its cations' strongest Bragg peak is over half a perfect crystal's. Glassy ones have 0.15 to 0.4 of it, and some lie between.", "The hybrid's gaps of these glasses can miss those of real films by about 2 eV either way. Silica's is 9.9 eV against a measured 8.9 (Afanas'ev and Stesmans, 2000), and MgO's barriers on GaN are 2.3 eV for holes and 0.1 for electrons, against a measured 1.2 and 2.8 (Supardan and colleagues, 2019)."], "quench_ps": 13.8, "partly_crystallised": false, "strongest_bragg_peak_of_the_cations": 0.23, "barriers_ev": {"electrons": 1.005, "holes": 0.579}, "r2scan_gap_at_one_k_point_ev": 2.024, "largest_force_left_ev_angstrom": 0.105, "structure_from_learned_potential": {"lattice_angstrom": [[9.567, 5.524, 0.0], [-9.567, 5.524, 0.0], [0.0, 0.0, 46.06]], "sites_fractional": [["Ga", 0.0057, 0.5047, 0.6069], ["Ga", 0.1638, 0.8317, 0.6095], ["Ga", 0.004, 0.0079, 0.6094], ["Ga", 0.1708, 0.3388, 0.6083], ["Ga", 0.3369, 0.6717, 0.6083], ["Ga", 0.336, 0.1743, 0.6097], ["Ga", 0.5019, 0.5045, 0.6076], ["Ga", 0.6664, 0.8374, 0.61], ["Ga", 0.5045, 0.0048, 0.6096], ["Ga", 0.663, 0.3363, 0.6043], ["Ga", 0.8328, 0.6752, 0.6096], ["Ga", 0.832, 0.1775, 0.6104], ["N", 0.171, 0.6726, 0.5938], ["N", 0.3335, 0.003, 0.5978], ["N", 0.1692, 0.1716, 0.5948], ["N", 0.3354, 0.5043, 0.5946], ["N", 0.5022, 0.8386, 0.5951], ["N", 0.4962, 0.3375, 0.5928], ["N", 0.6669, 0.6729, 0.5946], ["N", 0.8343, 0.0076, 0.5978], ["N", 0.6673, 0.1691, 0.5937], ["N", 0.836, 0.5072, 0.5963], ["N", 0.0015, 0.84, 0.5957], ["N", 0.0011, 0.3336, 0.5948], ["Ga", 0.168, 0.668, 0.5522], ["Ga", 0.3337, 0.0006, 0.5537], ["Ga", 0.1673, 0.1673, 0.5527], ["Ga", 0.3335, 0.5003, 0.5525], ["Ga", 0.5004, 0.8339, 0.5529], ["Ga", 0.4983, 0.3335, 0.5516], ["Ga", 0.6665, 0.6676, 0.5526], ["Ga", 0.8332, 0.0011, 0.5538], ["Ga", 0.6669, 0.1658, 0.5521], ["Ga", 0.8344, 0.5019, 0.5527], ["Ga", 0.0005, 0.8344, 0.553], ["Ga", 0.9999, 0.3324, 0.5526], ["N", 0.0, 0.5, 0.5389], ["N", 0.1667, 0.8333, 0.5389], ["N", 0.0, 0.0, 0.5389], ["N", 0.1667, 0.3333, 0.5389], ["N", 0.3333, 0.6667, 0.5389], ["N", 0.3333, 0.1667, 0.5389], ["N", 0.5, 0.5, 0.5389], ["N", 0.6667, 0.8333, 0.5389], ["N", 0.5, 0.0, 0.5389], ["N", 0.6667, 0.3333, 0.5389], ["N", 0.8333, 0.6667, 0.5389], ["N", 0.8333, 0.1667, 0.5389], ["Ga", 0.0, 0.5, 0.4964], ["Ga", 0.1667, 0.8333, 0.4964], ["Ga", 0.0, 0.0, 0.4964], ["Ga", 0.1667, 0.3333, 0.4964], ["Ga", 0.3333, 0.6667, 0.4964], ["Ga", 0.3333, 0.1667, 0.4964], ["Ga", 0.5, 0.5, 0.4964], ["Ga", 0.6667, 0.8333, 0.4964], ["Ga", 0.5, 0.0, 0.4964], ["Ga", 0.6667, 0.3333, 0.4964], ["Ga", 0.8333, 0.6667, 0.4964], ["Ga", 0.8333, 0.1667, 0.4964], ["N", 0.1667, 0.6667, 0.4825], ["N", 0.3333, 1.0, 0.4825], ["N", 0.1667, 0.1667, 0.4825], ["N", 0.3333, 0.5, 0.4825], ["N", 0.5, 0.8333, 0.4825], ["N", 0.5, 0.3333, 0.4825], ["N", 0.6667, 0.6667, 0.4825], ["N", 0.8333, 1.0, 0.4825], ["N", 0.6667, 0.1667, 0.4825], ["N", 0.8333, 0.5, 0.4825], ["N", 0.0, 0.8333, 0.4825], ["N", 1.0, 0.3333, 0.4825], ["Ga", 0.1667, 0.6667, 0.44], ["Ga", 0.3333, 1.0, 0.44], ["Ga", 0.1667, 0.1667, 0.44], ["Ga", 0.3333, 0.5, 0.44], ["Ga", 0.5, 0.8333, 0.44], ["Ga", 0.5, 0.3333, 0.44], ["Ga", 0.6667, 0.6667, 0.44], ["Ga", 0.8333, 1.0, 0.44], ["Ga", 0.6667, 0.1667, 0.44], ["Ga", 0.8333, 0.5, 0.44], ["Ga", 0.0, 0.8333, 0.44], ["Ga", 1.0, 0.3333, 0.44], ["N", 0.0, 0.5, 0.4261], ["N", 0.1667, 0.8333, 0.4261], ["N", 0.0, 0.0, 0.4261], ["N", 0.1667, 0.3333, 0.4261], ["N", 0.3333, 0.6667, 0.4261], ["N", 0.3333, 0.1667, 0.4261], ["N", 0.5, 0.5, 0.4261], ["N", 0.6667, 0.8333, 0.4261], ["N", 0.5, 0.0, 0.4261], ["N", 0.6667, 0.3333, 0.4261], ["N", 0.8333, 0.6667, 0.4261], ["N", 0.8333, 0.1667, 0.4261], ["Ga", 0.0, 0.5, 0.3836], ["Ga", 0.1667, 0.8333, 0.3836], ["Ga", 0.0, 0.0, 0.3836], ["Ga", 0.1667, 0.3333, 0.3836], ["Ga", 0.3333, 0.6667, 0.3836], ["Ga", 0.3333, 0.1667, 0.3836], ["Ga", 0.5, 0.5, 0.3836], ["Ga", 0.6667, 0.8333, 0.3836], ["Ga", 0.5, 0.0, 0.3836], ["Ga", 0.6667, 0.3333, 0.3836], ["Ga", 0.8333, 0.6667, 0.3836], ["Ga", 0.8333, 0.1667, 0.3836], ["N", 0.1667, 0.6667, 0.3697], ["N", 0.3333, 1.0, 0.3697], ["N", 0.1667, 0.1667, 0.3697], ["N", 0.3333, 0.5, 0.3697], ["N", 0.5, 0.8333, 0.3697], ["N", 0.5, 0.3333, 0.3697], ["N", 0.6667, 0.6667, 0.3697], ["N", 0.8333, 1.0, 0.3697], ["N", 0.6667, 0.1667, 0.3697], ["N", 0.8333, 0.5, 0.3697], ["N", 0.0, 0.8333, 0.3697], ["N", 1.0, 0.3333, 0.3697], ["H", 0.3333, 1.0, 0.3476], ["H", 0.1667, 0.1667, 0.3476], ["H", 0.3333, 0.5, 0.3476], ["H", 0.5, 0.8333, 0.3476], ["H", 0.6667, 0.6667, 0.3476], ["H", 0.6667, 0.1667, 0.3476], ["H", 0.8333, 0.5, 0.3476], ["H", 0.0, 0.8333, 0.3476], ["H", 1.0, 0.3333, 0.3476], ["Ga", 0.0114, 0.5038, 0.9966], ["Ga", 0.1643, 0.8312, 0.0007], ["Ga", 0.0001, 0.0036, 0.0018], ["Ga", 0.1724, 0.3394, 0.0028], ["Ga", 0.3381, 0.675, 0.9997], ["Ga", 0.3347, 0.1718, 0.0011], ["Ga", 0.5003, 0.5075, 0.0008], ["Ga", 0.6671, 0.8378, 0.9985], ["Ga", 0.5012, 0.0057, 0.0002], ["Ga", 0.667, 0.3394, 0.9998], ["Ga", 0.8375, 0.6702, 0.9999], ["Ga", 0.8355, 0.1716, 0.0018], ["N", 0.17, 0.668, 0.0144], ["N", 0.3322, 0.0014, 0.013], ["N", 0.1674, 0.1694, 0.0155], ["N", 0.3374, 0.5093, 0.0147], ["N", 0.5035, 0.8402, 0.014], ["N", 0.5004, 0.3397, 0.0143], ["N", 0.6709, 0.6735, 0.0135], ["N", 0.8322, 0.0018, 0.0141], ["N", 0.6673, 0.1737, 0.014], ["N", 0.8417, 0.5031, 0.0121], ["N", 0.0005, 0.8365, 0.014], ["N", 0.0024, 0.3369, 0.0139], ["Ga", 0.1669, 0.6658, 0.0562], ["Ga", 0.3331, 0.9998, 0.0561], ["Ga", 0.1667, 0.1667, 0.0571], ["Ga", 0.3344, 0.5019, 0.0568], ["Ga", 0.5006, 0.834, 0.0562], ["Ga", 0.5003, 0.3343, 0.0565], ["Ga", 0.6676, 0.6681, 0.056], ["Ga", 0.8325, 0.9995, 0.0564], ["Ga", 0.6665, 0.1678, 0.0564], ["Ga", 0.8355, 0.5004, 0.0553], ["Ga", 1.0, 0.8334, 0.0565], ["Ga", 0.0002, 0.3346, 0.0563], ["N", 0.0, 0.5, 0.0703], ["N", 0.1667, 0.8333, 0.0703], ["N", 0.0, 0.0, 0.0703], ["N", 0.1667, 0.3333, 0.0703], ["N", 0.3333, 0.6667, 0.0703], ["N", 0.3333, 0.1667, 0.0703], ["N", 0.5, 0.5, 0.0703], ["N", 0.6667, 0.8333, 0.0703], ["N", 0.5, 0.0, 0.0703], ["N", 0.6667, 0.3333, 0.0703], ["N", 0.8333, 0.6667, 0.0703], ["N", 0.8333, 0.1667, 0.0703], ["Ga", 0.0, 0.5, 0.1128], ["Ga", 0.1667, 0.8333, 0.1128], ["Ga", 0.0, 0.0, 0.1128], ["Ga", 0.1667, 0.3333, 0.1128], ["Ga", 0.3333, 0.6667, 0.1128], ["Ga", 0.3333, 0.1667, 0.1128], ["Ga", 0.5, 0.5, 0.1128], ["Ga", 0.6667, 0.8333, 0.1128], ["Ga", 0.5, 0.0, 0.1128], ["Ga", 0.6667, 0.3333, 0.1128], ["Ga", 0.8333, 0.6667, 0.1128], ["Ga", 0.8333, 0.1667, 0.1128], ["N", 0.1667, 0.6667, 0.1267], ["N", 0.3333, 1.0, 0.1267], ["N", 0.1667, 0.1667, 0.1267], ["N", 0.3333, 0.5, 0.1267], ["N", 0.5, 0.8333, 0.1267], ["N", 0.5, 0.3333, 0.1267], ["N", 0.6667, 0.6667, 0.1267], ["N", 0.8333, 1.0, 0.1267], ["N", 0.6667, 0.1667, 0.1267], ["N", 0.8333, 0.5, 0.1267], ["N", 0.0, 0.8333, 0.1267], ["N", 1.0, 0.3333, 0.1267], ["Ga", 0.1667, 0.6667, 0.1692], ["Ga", 0.3333, 1.0, 0.1692], ["Ga", 0.1667, 0.1667, 0.1692], ["Ga", 0.3333, 0.5, 0.1692], ["Ga", 0.5, 0.8333, 0.1692], ["Ga", 0.5, 0.3333, 0.1692], ["Ga", 0.6667, 0.6667, 0.1692], ["Ga", 0.8333, 1.0, 0.1692], ["Ga", 0.6667, 0.1667, 0.1692], ["Ga", 0.8333, 0.5, 0.1692], ["Ga", 0.0, 0.8333, 0.1692], ["Ga", 1.0, 0.3333, 0.1692], ["N", 0.0, 0.5, 0.1831], ["N", 0.1667, 0.8333, 0.1831], ["N", 0.0, 0.0, 0.1831], ["N", 0.1667, 0.3333, 0.1831], ["N", 0.3333, 0.6667, 0.1831], ["N", 0.3333, 0.1667, 0.1831], ["N", 0.5, 0.5, 0.1831], ["N", 0.6667, 0.8333, 0.1831], ["N", 0.5, 0.0, 0.1831], ["N", 0.6667, 0.3333, 0.1831], ["N", 0.8333, 0.6667, 0.1831], ["N", 0.8333, 0.1667, 0.1831], ["Ga", 0.0, 0.5, 0.2255], ["Ga", 0.1667, 0.8333, 0.2255], ["Ga", 0.0, 0.0, 0.2255], ["Ga", 0.1667, 0.3333, 0.2255], ["Ga", 0.3333, 0.6667, 0.2255], ["Ga", 0.3333, 0.1667, 0.2255], ["Ga", 0.5, 0.5, 0.2255], ["Ga", 0.6667, 0.8333, 0.2255], ["Ga", 0.5, 0.0, 0.2255], ["Ga", 0.6667, 0.3333, 0.2255], ["Ga", 0.8333, 0.6667, 0.2255], ["Ga", 0.8333, 0.1667, 0.2255], ["N", 0.1667, 0.6667, 0.2394], ["N", 0.3333, 1.0, 0.2394], ["N", 0.1667, 0.1667, 0.2394], ["N", 0.3333, 0.5, 0.2394], ["N", 0.5, 0.8333, 0.2394], ["N", 0.5, 0.3333, 0.2394], ["N", 0.6667, 0.6667, 0.2394], ["N", 0.8333, 1.0, 0.2394], ["N", 0.6667, 0.1667, 0.2394], ["N", 0.8333, 0.5, 0.2394], ["N", 0.0, 0.8333, 0.2394], ["N", 1.0, 0.3333, 0.2394], ["H", 0.3333, 1.0, 0.2616], ["H", 0.1667, 0.1667, 0.2616], ["H", 0.3333, 0.5, 0.2616], ["H", 0.5, 0.8333, 0.2616], ["H", 0.6667, 0.6667, 0.2616], ["H", 0.6667, 0.1667, 0.2616], ["H", 0.8333, 0.5, 0.2616], ["H", 0.0, 0.8333, 0.2616], ["H", 1.0, 0.3333, 0.2616], ["O", 0.9622, 0.8568, 0.7519], ["O", 0.4499, 0.237, 0.8885], ["O", 0.5391, 0.7165, 0.6962], ["Nb", 0.2987, 0.1903, 0.7356], ["Be", 0.9843, 0.5278, 0.8774], ["Nb", 0.2737, 0.2636, 0.7955], ["O", 0.8139, 0.231, 0.7113], ["O", 0.4345, 0.9838, 0.8702], ["Nb", 0.3311, 0.8979, 0.7255], ["O", 0.5967, 0.2397, 0.6898], ["N", 0.148, 0.5608, 0.7849], ["O", 0.917, 0.574, 0.8531], ["Be", 0.2105, 0.5133, 0.6583], ["Be", 0.81, 0.4402, 0.8338], ["N", 0.3653, 0.3619, 0.761], ["O", 0.4175, 0.2805, 0.8176], ["O", 0.8162, 0.7106, 0.648], ["Nb", 0.5212, 0.8741, 0.8608], ["O", 0.0113, 0.0229, 0.9616], ["O", 0.9365, 0.1284, 0.8651], ["O", 0.2999, 0.7686, 0.6911], ["O", 0.1987, 0.3476, 0.9634], ["O", 0.3306, 0.2056, 0.6501], ["N", 0.3378, 0.8331, 0.7603], ["Nb", 0.0253, 0.7854, 0.8435], ["O", 0.1955, 0.1042, 0.7717], ["O", 0.0646, 0.6332, 0.9029], ["Be", 0.4767, 0.5314, 0.7662], ["Be", 0.6117, 0.3512, 0.8793], ["Be", 0.6327, 0.1792, 0.6596], ["O", 0.6482, 0.8296, 0.6505], ["O", 0.1442, 0.0872, 0.7089], ["O", 0.701, 0.4822, 0.9025], ["Nb", 0.1607, 0.1659, 0.9429], ["O", 0.0685, 0.5033, 0.9577], ["O", 0.7079, 0.3107, 0.8581], ["Nb", 0.3155, 0.0315, 0.8915], ["Nb", 0.6746, 0.648, 0.8782], ["Be", 0.977, 0.7473, 0.7339], ["N", 0.4075, 0.1046, 0.7338], ["O", 0.1237, 0.7679, 0.9628], ["O", 0.3573, 0.703, 0.9594], ["Nb", 0.6267, 0.163, 0.7302], ["Nb", 0.0873, 0.2888, 0.8791], ["Be", 0.407, 0.37, 0.8803], ["O", 0.8541, 0.7577, 0.8667], ["O", 0.5286, 0.4961, 0.6474], ["O", 0.6329, 0.5727, 0.7665], ["O", 0.9367, 0.6558, 0.785], ["O", 0.8744, 0.1557, 0.7952], ["N", 0.7028, 0.097, 0.9018], ["O", 0.8309, 0.8334, 0.7032], ["O", 0.3433, 0.6621, 0.6482], ["Nb", 0.158, 0.1922, 0.6742], ["Nb", 0.787, 0.1887, 0.8681], ["O", 0.6536, 0.8603, 0.958], ["O", 0.0288, 0.2353, 0.695], ["Nb", 0.4472, 0.6392, 0.9276], ["O", 0.6694, 0.0821, 0.7593], ["O", 0.6715, 0.0235, 0.8428], ["O", 0.5389, 0.0118, 0.6498], ["O", 0.5255, 0.0324, 0.96], ["Nb", 0.3233, 0.7028, 0.791], ["Nb", 0.6643, 0.5236, 0.9404], ["O", 0.0758, 0.2707, 0.9202], ["Be", 0.802, 0.0731, 0.7679], ["Nb", 0.7021, 0.7138, 0.6778], ["Nb", 0.0078, 0.3418, 0.7889], ["Be", 0.8965, 0.9248, 0.733], ["O", 0.5154, 0.5485, 0.9606], ["O", 0.1556, 0.3284, 0.809], ["O", 0.0125, 0.3174, 0.7499], ["O", 0.6025, 0.2868, 0.6415], ["O", 0.4841, 0.793, 0.9039], ["O", 0.5583, 0.4546, 0.8592], ["Nb", 0.7523, 0.5085, 0.7723], ["Nb", 0.183, 0.6933, 0.9341], ["O", 0.1078, 0.7811, 0.7141], ["O", 0.3155, 0.178, 0.9615], ["O", 0.1863, 0.0988, 0.9081], ["O", 0.4028, 0.776, 0.8311], ["O", 0.8198, 0.6536, 0.9597], ["Be", 0.1354, 0.4156, 0.9416], ["O", 0.1685, 0.9353, 0.8646], ["O", 0.8747, 0.046, 0.7415], ["O", 0.1389, 0.5071, 0.6896], ["O", 0.661, 0.522, 0.6931], ["O", 0.8209, 0.1625, 0.9616], ["O", 0.9049, 0.4274, 0.8068], ["O", 0.4337, 0.6317, 0.7783], ["O", 0.8535, 0.5967, 0.7342], ["Be", 0.9685, 0.8142, 0.7832], ["O", 0.5968, 0.7412, 0.8598], ["O", 0.6772, 0.3383, 0.7504], ["O", 0.0581, 0.5028, 0.6445], ["O", 0.1202, 0.7787, 0.6485], ["O", 0.2648, 0.3349, 0.8655], ["Be", 0.0342, 0.5982, 0.8009], ["O", 0.6956, 0.4556, 0.8128], ["Nb", 0.94, 0.354, 0.6804], ["Nb", 0.6705, 0.0272, 0.9416], ["Be", 0.5567, 0.3964, 0.8288], ["O", 0.6422, 0.37, 0.961], ["O", 0.9882, 0.8734, 0.8139], ["Be", 0.7924, 0.5227, 0.7062], ["O", 0.1318, 0.7301, 0.822], ["O", 0.8132, 0.231, 0.6498], ["O", 0.1921, 0.3609, 0.6493], ["O", 0.0401, 0.0574, 0.649], ["O", 0.3643, 0.3139, 0.6984], ["O", 0.289, 0.8973, 0.9188], ["O", 0.4468, 0.4894, 0.9056], ["Be", 0.94, 0.1944, 0.7263], ["Nb", 0.0957, 0.6631, 0.6797], ["N", 0.5248, 0.9659, 0.7085], ["Nb", 0.4913, 0.8368, 0.6771], ["Nb", 0.515, 0.3492, 0.6716], ["O", 0.2469, 0.5439, 0.919], ["N", 0.9784, 0.3772, 0.8733], ["O", 0.6706, 0.7018, 0.9166], ["N", 0.904, 0.5044, 0.6866]]}, "structure_after_r2scan": {"lattice_angstrom": [[9.567, 5.524, 0.0], [-9.567, 5.524, 0.0], [0.0, 0.0, 46.06]], "sites_fractional": [["Ga", 0.0031, 0.4994, 0.6072], ["Ga", 0.16, 0.8253, 0.6102], ["Ga", 0.0012, 0.0026, 0.6094], ["Ga", 0.1679, 0.3327, 0.6086], ["Ga", 0.3338, 0.6653, 0.6084], ["Ga", 0.3331, 0.1687, 0.6097], ["Ga", 0.4998, 0.4991, 0.6086], ["Ga", 0.6639, 0.8323, 0.6104], ["Ga", 0.5014, 0.9989, 0.6098], ["Ga", 0.661, 0.3313, 0.6049], ["Ga", 0.8302, 0.6697, 0.6099], ["Ga", 0.8292, 0.1725, 0.6105], ["N", 0.1684, 0.6673, 0.594], ["N", 0.3302, 0.9972, 0.5978], ["N", 0.1667, 0.1667, 0.5948], ["N", 0.3334, 0.4985, 0.5948], ["N", 0.4996, 0.833, 0.5952], ["N", 0.4945, 0.3329, 0.5932], ["N", 0.6643, 0.6679, 0.5949], ["N", 0.8318, 0.0029, 0.5978], ["N", 0.6645, 0.1643, 0.5938], ["N", 0.8338, 0.5022, 0.5963], ["N", 0.9986, 0.8349, 0.5959], ["N", 0.9989, 0.3292, 0.5948], ["Ga", 0.1677, 0.6674, 0.5524], ["Ga", 0.333, 0.9996, 0.5539], ["Ga", 0.167, 0.167, 0.5528], ["Ga", 0.3336, 0.4997, 0.5527], ["Ga", 0.5002, 0.8333, 0.553], ["Ga", 0.4982, 0.3333, 0.5518], ["Ga", 0.6661, 0.6669, 0.5529], ["Ga", 0.8329, 0.0006, 0.5539], ["Ga", 0.6666, 0.1653, 0.5522], ["Ga", 0.8339, 0.5013, 0.5529], ["Ga", 0.0, 0.8337, 0.5532], ["Ga", 0.9997, 0.3319, 0.5527], ["N", 0.0, 0.5, 0.5389], ["N", 0.1667, 0.8333, 0.5389], ["N", 0.0, 0.0, 0.5389], ["N", 0.1667, 0.3333, 0.5389], ["N", 0.3333, 0.6667, 0.5389], ["N", 0.3333, 0.1667, 0.5389], ["N", 0.5, 0.5, 0.5389], ["N", 0.6667, 0.8333, 0.5389], ["N", 0.5, 0.0, 0.5389], ["N", 0.6667, 0.3333, 0.5389], ["N", 0.8333, 0.6667, 0.5389], ["N", 0.8333, 0.1667, 0.5389], ["Ga", 0.0, 0.5, 0.4964], ["Ga", 0.1667, 0.8333, 0.4964], ["Ga", 0.0, 0.0, 0.4964], ["Ga", 0.1667, 0.3333, 0.4964], ["Ga", 0.3333, 0.6667, 0.4964], ["Ga", 0.3333, 0.1667, 0.4964], ["Ga", 0.5, 0.5, 0.4964], ["Ga", 0.6667, 0.8333, 0.4964], ["Ga", 0.5, 0.0, 0.4964], ["Ga", 0.6667, 0.3333, 0.4964], ["Ga", 0.8333, 0.6667, 0.4964], ["Ga", 0.8333, 0.1667, 0.4964], ["N", 0.1667, 0.6667, 0.4825], ["N", 0.3333, 1.0, 0.4825], ["N", 0.1667, 0.1667, 0.4825], ["N", 0.3333, 0.5, 0.4825], ["N", 0.5, 0.8333, 0.4825], ["N", 0.5, 0.3333, 0.4825], ["N", 0.6667, 0.6667, 0.4825], ["N", 0.8333, 1.0, 0.4825], ["N", 0.6667, 0.1667, 0.4825], ["N", 0.8333, 0.5, 0.4825], ["N", 0.0, 0.8333, 0.4825], ["N", 1.0, 0.3333, 0.4825], ["Ga", 0.1667, 0.6667, 0.44], ["Ga", 0.3333, 1.0, 0.44], ["Ga", 0.1667, 0.1667, 0.44], ["Ga", 0.3333, 0.5, 0.44], ["Ga", 0.5, 0.8333, 0.44], ["Ga", 0.5, 0.3333, 0.44], ["Ga", 0.6667, 0.6667, 0.44], ["Ga", 0.8333, 1.0, 0.44], ["Ga", 0.6667, 0.1667, 0.44], ["Ga", 0.8333, 0.5, 0.44], ["Ga", 0.0, 0.8333, 0.44], ["Ga", 1.0, 0.3333, 0.44], ["N", 0.0, 0.5, 0.4261], ["N", 0.1667, 0.8333, 0.4261], ["N", 0.0, 0.0, 0.4261], ["N", 0.1667, 0.3333, 0.4261], ["N", 0.3333, 0.6667, 0.4261], ["N", 0.3333, 0.1667, 0.4261], ["N", 0.5, 0.5, 0.4261], ["N", 0.6667, 0.8333, 0.4261], ["N", 0.5, 0.0, 0.4261], ["N", 0.6667, 0.3333, 0.4261], ["N", 0.8333, 0.6667, 0.4261], ["N", 0.8333, 0.1667, 0.4261], ["Ga", 0.0, 0.5, 0.3836], ["Ga", 0.1667, 0.8333, 0.3836], ["Ga", 0.0, 0.0, 0.3836], ["Ga", 0.1667, 0.3333, 0.3836], ["Ga", 0.3333, 0.6667, 0.3836], ["Ga", 0.3333, 0.1667, 0.3836], ["Ga", 0.5, 0.5, 0.3836], ["Ga", 0.6667, 0.8333, 0.3836], ["Ga", 0.5, 0.0, 0.3836], ["Ga", 0.6667, 0.3333, 0.3836], ["Ga", 0.8333, 0.6667, 0.3836], ["Ga", 0.8333, 0.1667, 0.3836], ["N", 0.1667, 0.6667, 0.3697], ["N", 0.3333, 1.0, 0.3697], ["N", 0.1667, 0.1667, 0.3697], ["N", 0.3333, 0.5, 0.3697], ["N", 0.5, 0.8333, 0.3697], ["N", 0.5, 0.3333, 0.3697], ["N", 0.6667, 0.6667, 0.3697], ["N", 0.8333, 1.0, 0.3697], ["N", 0.6667, 0.1667, 0.3697], ["N", 0.8333, 0.5, 0.3697], ["N", 0.0, 0.8333, 0.3697], ["N", 1.0, 0.3333, 0.3697], ["H", 0.3333, 1.0, 0.3476], ["H", 0.1667, 0.1667, 0.3476], ["H", 0.3333, 0.5, 0.3476], ["H", 0.5, 0.8333, 0.3476], ["H", 0.6667, 0.6667, 0.3476], ["H", 0.6667, 0.1667, 0.3476], ["H", 0.8333, 0.5, 0.3476], ["H", 0.0, 0.8333, 0.3476], ["H", 1.0, 0.3333, 0.3476], ["Ga", 0.01, 0.4986, 0.9967], ["Ga", 0.1626, 0.8248, 0.9997], ["Ga", 0.0003, 0.0001, 0.0019], ["Ga", 0.1709, 0.3339, 0.0021], ["Ga", 0.3373, 0.6692, 0.9991], ["Ga", 0.3338, 0.1679, 0.0009], ["Ga", 0.4996, 0.5032, 0.0009], ["Ga", 0.6685, 0.8353, 0.999], ["Ga", 0.5005, 0.0015, 0.0002], ["Ga", 0.6662, 0.3348, 0.0002], ["Ga", 0.836, 0.6655, 0.9992], ["Ga", 0.8355, 0.1689, 0.002], ["N", 0.1701, 0.6635, 0.0142], ["N", 0.3306, 0.9966, 0.0127], ["N", 0.1674, 0.1658, 0.0156], ["N", 0.336, 0.5041, 0.0145], ["N", 0.5024, 0.8354, 0.0137], ["N", 0.4999, 0.3359, 0.0144], ["N", 0.6705, 0.6698, 0.0134], ["N", 0.8333, 0.9999, 0.0144], ["N", 0.6665, 0.1695, 0.0143], ["N", 0.8408, 0.4996, 0.0122], ["N", 0.9998, 0.8316, 0.0136], ["N", 0.0027, 0.3335, 0.0142], ["Ga", 0.167, 0.6654, 0.056], ["Ga", 0.3327, 0.9991, 0.0558], ["Ga", 0.1668, 0.1667, 0.0571], ["Ga", 0.3339, 0.5013, 0.0566], ["Ga", 0.5002, 0.8332, 0.056], ["Ga", 0.4999, 0.3339, 0.0565], ["Ga", 0.6676, 0.6678, 0.056], ["Ga", 0.8329, 0.9996, 0.0565], ["Ga", 0.6664, 0.1672, 0.0565], ["Ga", 0.8354, 0.5, 0.0553], ["Ga", 0.9999, 0.8326, 0.0562], ["Ga", 0.0004, 0.3343, 0.0563], ["N", 0.0, 0.5, 0.0703], ["N", 0.1667, 0.8333, 0.0703], ["N", 0.0, 0.0, 0.0703], ["N", 0.1667, 0.3333, 0.0703], ["N", 0.3333, 0.6667, 0.0703], ["N", 0.3333, 0.1667, 0.0703], ["N", 0.5, 0.5, 0.0703], ["N", 0.6667, 0.8333, 0.0703], ["N", 0.5, 0.0, 0.0703], ["N", 0.6667, 0.3333, 0.0703], ["N", 0.8333, 0.6667, 0.0703], ["N", 0.8333, 0.1667, 0.0703], ["Ga", 0.0, 0.5, 0.1128], ["Ga", 0.1667, 0.8333, 0.1128], ["Ga", 0.0, 0.0, 0.1128], ["Ga", 0.1667, 0.3333, 0.1128], ["Ga", 0.3333, 0.6667, 0.1128], ["Ga", 0.3333, 0.1667, 0.1128], ["Ga", 0.5, 0.5, 0.1128], ["Ga", 0.6667, 0.8333, 0.1128], ["Ga", 0.5, 0.0, 0.1128], ["Ga", 0.6667, 0.3333, 0.1128], ["Ga", 0.8333, 0.6667, 0.1128], ["Ga", 0.8333, 0.1667, 0.1128], ["N", 0.1667, 0.6667, 0.1267], ["N", 0.3333, 1.0, 0.1267], ["N", 0.1667, 0.1667, 0.1267], ["N", 0.3333, 0.5, 0.1267], ["N", 0.5, 0.8333, 0.1267], ["N", 0.5, 0.3333, 0.1267], ["N", 0.6667, 0.6667, 0.1267], ["N", 0.8333, 1.0, 0.1267], ["N", 0.6667, 0.1667, 0.1267], ["N", 0.8333, 0.5, 0.1267], ["N", 0.0, 0.8333, 0.1267], ["N", 1.0, 0.3333, 0.1267], ["Ga", 0.1667, 0.6667, 0.1692], ["Ga", 0.3333, 1.0, 0.1692], ["Ga", 0.1667, 0.1667, 0.1692], ["Ga", 0.3333, 0.5, 0.1692], ["Ga", 0.5, 0.8333, 0.1692], ["Ga", 0.5, 0.3333, 0.1692], ["Ga", 0.6667, 0.6667, 0.1692], ["Ga", 0.8333, 1.0, 0.1692], ["Ga", 0.6667, 0.1667, 0.1692], ["Ga", 0.8333, 0.5, 0.1692], ["Ga", 0.0, 0.8333, 0.1692], ["Ga", 1.0, 0.3333, 0.1692], ["N", 0.0, 0.5, 0.1831], ["N", 0.1667, 0.8333, 0.1831], ["N", 0.0, 0.0, 0.1831], ["N", 0.1667, 0.3333, 0.1831], ["N", 0.3333, 0.6667, 0.1831], ["N", 0.3333, 0.1667, 0.1831], ["N", 0.5, 0.5, 0.1831], ["N", 0.6667, 0.8333, 0.1831], ["N", 0.5, 0.0, 0.1831], ["N", 0.6667, 0.3333, 0.1831], ["N", 0.8333, 0.6667, 0.1831], ["N", 0.8333, 0.1667, 0.1831], ["Ga", 0.0, 0.5, 0.2255], ["Ga", 0.1667, 0.8333, 0.2255], ["Ga", 0.0, 0.0, 0.2255], ["Ga", 0.1667, 0.3333, 0.2255], ["Ga", 0.3333, 0.6667, 0.2255], ["Ga", 0.3333, 0.1667, 0.2255], ["Ga", 0.5, 0.5, 0.2255], ["Ga", 0.6667, 0.8333, 0.2255], ["Ga", 0.5, 0.0, 0.2255], ["Ga", 0.6667, 0.3333, 0.2255], ["Ga", 0.8333, 0.6667, 0.2255], ["Ga", 0.8333, 0.1667, 0.2255], ["N", 0.1667, 0.6667, 0.2394], ["N", 0.3333, 1.0, 0.2394], ["N", 0.1667, 0.1667, 0.2394], ["N", 0.3333, 0.5, 0.2394], ["N", 0.5, 0.8333, 0.2394], ["N", 0.5, 0.3333, 0.2394], ["N", 0.6667, 0.6667, 0.2394], ["N", 0.8333, 1.0, 0.2394], ["N", 0.6667, 0.1667, 0.2394], ["N", 0.8333, 0.5, 0.2394], ["N", 0.0, 0.8333, 0.2394], ["N", 1.0, 0.3333, 0.2394], ["H", 0.3333, 1.0, 0.2616], ["H", 0.1667, 0.1667, 0.2616], ["H", 0.3333, 0.5, 0.2616], ["H", 0.5, 0.8333, 0.2616], ["H", 0.6667, 0.6667, 0.2616], ["H", 0.6667, 0.1667, 0.2616], ["H", 0.8333, 0.5, 0.2616], ["H", 0.0, 0.8333, 0.2616], ["H", 1.0, 0.3333, 0.2616], ["O", 0.9477, 0.831, 0.7526], ["O", 0.4426, 0.208, 0.8883], ["O", 0.5256, 0.6937, 0.6951], ["Nb", 0.2866, 0.1666, 0.7361], ["Be", 0.9756, 0.5019, 0.8768], ["Nb", 0.2581, 0.2316, 0.796], ["O", 0.8031, 0.2111, 0.7107], ["O", 0.4232, 0.9506, 0.8704], ["Nb", 0.3146, 0.8756, 0.7257], ["O", 0.5829, 0.2192, 0.6899], ["N", 0.1297, 0.5295, 0.784], ["O", 0.9089, 0.5484, 0.8524], ["Be", 0.2044, 0.4995, 0.6584], ["Be", 0.7982, 0.412, 0.8337], ["N", 0.3506, 0.3347, 0.762], ["O", 0.4022, 0.2488, 0.8183], ["O", 0.8087, 0.693, 0.6486], ["Nb", 0.5057, 0.836, 0.8604], ["O", 0.0103, 0.0117, 0.9619], ["O", 0.9219, 0.0975, 0.8651], ["O", 0.2909, 0.7583, 0.6899], ["O", 0.1891, 0.3327, 0.9628], ["O", 0.3252, 0.1935, 0.6499], ["N", 0.3184, 0.8063, 0.7602], ["Nb", 0.0186, 0.7586, 0.8425], ["O", 0.1811, 0.076, 0.7712], ["O", 0.0535, 0.6094, 0.9025], ["Be", 0.4601, 0.5059, 0.7672], ["Be", 0.603, 0.3249, 0.8795], ["Be", 0.6257, 0.1668, 0.6597], ["O", 0.6435, 0.8174, 0.6507], ["O", 0.1334, 0.0655, 0.7086], ["O", 0.6917, 0.4591, 0.9025], ["Nb", 0.157, 0.1498, 0.9418], ["O", 0.0569, 0.4854, 0.9578], ["O", 0.6989, 0.2861, 0.8583], ["Nb", 0.3089, 0.004, 0.891], ["Nb", 0.672, 0.6222, 0.8768], ["Be", 0.9628, 0.7223, 0.7344], ["N", 0.396, 0.0812, 0.7344], ["O", 0.116, 0.7509, 0.9626], ["O", 0.3485, 0.6797, 0.9585], ["Nb", 0.6157, 0.1381, 0.7301], ["Nb", 0.074, 0.259, 0.8781], ["Be", 0.393, 0.3361, 0.8806], ["O", 0.8526, 0.7364, 0.8671], ["O", 0.5216, 0.485, 0.6484], ["O", 0.6161, 0.5461, 0.7676], ["O", 0.9191, 0.6288, 0.7867], ["O", 0.8605, 0.1264, 0.7954], ["N", 0.6965, 0.0759, 0.9018], ["O", 0.8157, 0.8069, 0.7039], ["O", 0.3356, 0.6475, 0.6481], ["Nb", 0.1515, 0.1764, 0.6748], ["Nb", 0.7743, 0.1585, 0.8672], ["O", 0.6681, 0.8633, 0.9589], ["O", 0.0208, 0.2171, 0.6951], ["Nb", 0.4228, 0.5972, 0.9263], ["O", 0.6577, 0.0576, 0.7592], ["O", 0.6567, 0.9892, 0.8433], ["O", 0.5333, 0.0012, 0.6497], ["O", 0.5248, 0.0207, 0.9602], ["Nb", 0.3026, 0.6746, 0.791], ["Nb", 0.6569, 0.5063, 0.9403], ["O", 0.0631, 0.2444, 0.9196], ["Be", 0.7905, 0.0482, 0.7675], ["Nb", 0.6889, 0.692, 0.6776], ["Nb", 0.9934, 0.3129, 0.7888], ["Be", 0.8828, 0.8988, 0.7331], ["O", 0.5097, 0.5333, 0.9606], ["O", 0.1404, 0.2981, 0.8091], ["O", 0.9968, 0.2897, 0.7497], ["O", 0.6012, 0.2797, 0.642], ["O", 0.4601, 0.7473, 0.9014], ["O", 0.5455, 0.4261, 0.8597], ["Nb", 0.7349, 0.481, 0.7728], ["Nb", 0.1729, 0.6724, 0.9337], ["O", 0.0932, 0.7566, 0.7146], ["O", 0.3125, 0.1705, 0.9617], ["O", 0.1803, 0.0718, 0.9083], ["O", 0.3838, 0.7377, 0.8314], ["O", 0.8105, 0.6408, 0.9592], ["Be", 0.1176, 0.3914, 0.9412], ["O", 0.1598, 0.9041, 0.8645], ["O", 0.8617, 0.0215, 0.7407], ["O", 0.1322, 0.493, 0.6898], ["O", 0.6508, 0.5014, 0.694], ["O", 0.8241, 0.1656, 0.9619], ["O", 0.8908, 0.3982, 0.8069], ["O", 0.4157, 0.6061, 0.7788], ["O", 0.8402, 0.5721, 0.7354], ["Be", 0.9534, 0.7872, 0.7838], ["O", 0.5891, 0.7092, 0.8581], ["O", 0.6627, 0.312, 0.751], ["O", 0.0519, 0.4919, 0.6449], ["O", 0.1106, 0.7651, 0.6486], ["O", 0.2528, 0.3031, 0.8654], ["Be", 0.0181, 0.569, 0.8006], ["O", 0.6809, 0.4264, 0.8133], ["Nb", 0.9341, 0.3398, 0.6807], ["Nb", 0.6758, 0.0232, 0.9427], ["Be", 0.5416, 0.3646, 0.8294], ["O", 0.6374, 0.3555, 0.9613], ["O", 0.9831, 0.8527, 0.814], ["Be", 0.7813, 0.5011, 0.7071], ["O", 0.1261, 0.7045, 0.8205], ["O", 0.8071, 0.2192, 0.6498], ["O", 0.1839, 0.3475, 0.6497], ["O", 0.0356, 0.0431, 0.6491], ["O", 0.3538, 0.2947, 0.6991], ["O", 0.2829, 0.8726, 0.9192], ["O", 0.4181, 0.4405, 0.9082], ["Be", 0.9262, 0.1703, 0.7257], ["Nb", 0.0876, 0.6465, 0.6794], ["N", 0.5145, 0.9444, 0.7086], ["Nb", 0.4836, 0.8214, 0.6767], ["Nb", 0.5067, 0.3326, 0.6723], ["O", 0.2254, 0.5151, 0.9184], ["N", 0.9694, 0.3508, 0.8725], ["O", 0.6492, 0.6696, 0.9146], ["N", 0.8938, 0.4855, 0.6874]]}, "definitions": "The barrier for holes is the channel's valence edge less the insulator's, and that for electrons is the insulator's conduction edge less the channel's. By our own rule, the glass's valence edge passes over one filled level for every 20 anions, which in oxides usually puts it 0.2 to 0.7 eV under the highest, and with nitrogen can put it further. Its conduction edge passes over up to as many empty levels that are spread over fewer than ten atoms.", "run_times": ["r²SCAN and HSE06 on the channel's crystal (4 atoms): 11 s on 16 vCPUs (Intel Xeon).", "melt, quench and vibrations of the glass with PET-MAD, 6 runs (112 atoms): 2,159 to 2,585 s each on 4 vCPUs (AMD EPYC).", "r²SCAN relaxation of the glass in the DFT code, 6 runs (112 atoms): 239 to 349 s each on 16 vCPUs (Intel Xeon).", "levels of the glass in the DFT code, once with HSE06 and twice with dielectric-dependent PBE0, 6 runs (112 atoms): 391 to 538 s each on 16 vCPUs (Intel Xeon).", "melt and quench of the insulator on the channel with PET-MAD, 10 runs (289 atoms): 562 to 2,590 s each on 16 vCPUs (AMD EPYC, Intel Xeon).", "r²SCAN relaxation of the stack in the DFT code, 10 runs (379 atoms): 465 to 917 s each on 16 vCPUs (Intel Xeon)."]}